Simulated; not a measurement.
{"formula": "ZrSiO4", "space_group": "I4_1/amd", "property": "a dopant's or impurity's charge states, levels and formation energy", "of": {"defect": "Ti on Si's site"}, "series": ["Guests on Si's site in ZrSiO4 (I4_1/amd)", "Ti on Si's site in different crystals"], "results": {"r²SCAN": {"method": {"name": "r²SCAN supercell at one k-point, searched from several starting structures in PBEsol, corrected for its size, and set against HSE06's band edges", "program": "VASP 6.6.1 for the supercells and the alignment of the band edges, and our DFT code for the host's permittivities, gap in HSE06 and competing phases, with our own scripts for the search, the relaxations and the size correction", "known_error": "As it's run here, against 45 measured levels of 3d metals on a site (19 in Si or Ge), this method was 0.21 eV off on average, or 17% of the gap (101% at worst), and mostly too high, where guessing mid-gap is 24% off. Any that it didn't find in the gap (8) count as at its edge. That missed our pass mark, since it often mistook the change from one guest to another. As it's run here, 30 levels of 3d metals were 0.19 eV from measured ones on average, or 22% of their mean depth, and mostly too high. Any that it didn't find in the gap (1) count as at its edge. The tests of the method as it's run here weren't blind: the calculation, and our rules for which values count, were refined after results on those cases had been seen, though nothing was fitted to them. With earlier builds and no larger supercell, a blind test passed our mark on 28 levels of Ti to Cu, nearly all in tetrahedral semiconductors, whose depths were 0.18 eV from measured ones on average (21% of the mean depth), though both in gaps of over 3.5 eV were 0.8 eV too high. Localised holes have come out as much as 0.8 eV too deep, which for Zn in Ga₂O₃ was 108% of the measured depth. Formation energies were checked only for 8 interstitial 3d metals in Si, and were 0.43 eV (16%) from measured ones on average, and mostly too low.", "formation_energies": "They are VASP's, all lowered by 0.18 eV, which is our DFT code's difference from it on single points at a charge of 0, each with its own elements. That is because VASP's PAW files here are lighter."}, "values": {"host_band_gap_in_HSE06_eV": 6.45, "stable_charges": null, "transition_levels": [{"charges": "+2/+1", "above_valence_band_eV": null, "below_conduction_band_eV": null}, {"charges": "+1/0", "above_valence_band_eV": null, "below_conduction_band_eV": null}, {"charges": "0/-1", "above_valence_band_eV": 5.57, "below_conduction_band_eV": 0.88}], "formation_energy_with_fermi_level_at_valence_band_top_eV": {"+2": 0.63, "+1": null, "0": 0.84, "-1": 6.41, "-2": 13.06}, "formation_energy_with_fermi_level_in_mid_gap_eV": 0.84, "growth_for_these_energies": {"favours_the_defect": "most", "chemical_potentials_from_elements_at_0_K_eV": {"Ti": -7.8, "Si": -7.11}, "in_equilibrium_with": ["solid TiO₂ from the Materials Project", "solid ZrO₂ from the Materials Project"]}, "unpaired_electrons": {"+2": 0, "+1": 1, "0": 0, "-1": 1}, "capture_of_a_carrier": {"charge_before": -1, "captures": "hole", "zero_phonon_line_eV": 5.57, "relaxation_energy_eV": 0.83, "mean_phonon_energy_meV": 97, "huang_rhys_factor": 8.6, "classical_barrier_to_nonradiative_capture_eV": 6.72, "emission_peak_if_radiative_eV": 4.73, "emission_width_at_300_K_eV": 0.69}}, "bader_charges": {"method": "Bader's partition of r²SCAN's density in our DFT code, on VASP's structures and spins, in units of e. They are usually much smaller than formal charges.", "by_the_cell's_charge": {"+2": {"guest": 2.21, "atom_that_it_replaces": 3.32, "nearest_neighbours": [{"element": "O", "count": 4, "mean_charge": -0.9, "in_the_perfect_crystal": -1.52}]}, "0": {"guest": 2.23, "atom_that_it_replaces": 3.32, "nearest_neighbours": [{"element": "O", "count": 4, "mean_charge": -1.22, "in_the_perfect_crystal": -1.52}]}, "−1": {"guest": 2.0, "atom_that_it_replaces": 3.32, "nearest_neighbours": [{"element": "O", "count": 4, "mean_charge": -1.27, "in_the_perfect_crystal": -1.52}]}}}, "second_code": {"method": "Our DFT code repeated the stable states in r²SCAN as single points on VASP's structures and spins, with its own PAW files and its own energies of the elements. It then searched each for a lower electronic state, with the spin free and the atoms held. The structures, the band edges, any change in a larger supercell and any hydrogen-like estimate are taken from the first calculation, so those aren't checked. For a localised carrier only the closed shell at its structure was repeated, since its energy is taken from that.", "levels_above_valence_band": {"(0/−1)": {"VASP_eV": 5.57, "dft_eV": 5.57, "difference_as_percent_of_the_gap": 0.0}}, "formation_energy_from_the_elements_in_mid_gap": {"dft_eV": 0.14, "difference_as_percent": -55.9}, "search_by_charge": {"+2": "It found no state more than 0.05 eV lower.", "0": "It found no state more than 0.05 eV lower.", "−1": "It found no state more than 0.05 eV lower."}}, "g0w0": {"method": "Our DFT code ran G₀W₀ from r²SCAN, without spin–orbit coupling, on the host's own cell, with a k-mesh of 3×3×3, and on the defect's closed shells, with the supercell's 96 sites and one k-point. A closed shell's quasiparticle gives the level with the atoms held, and our own code corrects that for the cell's size, taking its charge as a point. VASP's energy of the relaxation that follows is added where an electron leaves, and subtracted where one arrives. A level that takes several electrons at once is the mean of its steps. These levels weren't converged in the cell's size or checked against measurements, and a d or f level can depend strongly on the functional from which G₀W₀ starts.", "host's_gap_eV": 7.19, "levels": {"(0/−1)": {"r²SCAN's_level_as_percent_of_HSE06's_gap": 86, "G₀W₀'s_level_above_its_valence_band_eV": 6.08, "as_percent_of_its_gap": 85, "steps": [{"from_charge": 0, "to_charge": -1, "G₀W₀'s_level_with_the_atoms_held_eV": 6.67, "r²SCAN's_relaxation_energy_eV": 0.59}]}}}}, "HSE06": {"method": {"name": "HSE06 supercell at one k-point, with the atoms relaxed from where r²SCAN left them after a search in PBEsol, and corrected for its size", "program": "Our DFT code, after the semilocal runs in VASP 6.6.1, with our own scripts for the search, the relaxations and the size correction", "known_error": "As it's run here, against 45 measured levels of 3d metals on a site (19 in Si or Ge), this method was 0.18 eV off on average, or 16% of the gap (101% at worst), where guessing mid-gap is 24% off. Any that it didn't find in the gap (7) count as at its edge. That missed our pass mark, since it often mistook the change from one guest to another. As it's run here, 30 levels of 3d metals were 0.18 eV from measured ones on average, or 21% of their mean depth. Any that it didn't find in the gap (5) count as at its edge. The tests of the method as it's run here weren't blind: the calculation, and our rules for which values count, were refined after results on those cases had been seen, though nothing was fitted to them. It usually binds a localised hole less deeply than the study in r²SCAN does."}, "values": {"host_band_gap_eV": 6.46, "stable_charges": [2, 0, -1], "transition_levels": [{"charges": "+2/0", "above_valence_band_eV": 0.15, "below_conduction_band_eV": 6.31}, {"charges": "0/-1", "above_valence_band_eV": 5.4, "below_conduction_band_eV": 1.05}], "capture_of_a_carrier": {"charge_before": -1, "captures": "hole", "zero_phonon_line_eV": 5.4, "relaxation_energy_eV": 1.14, "mean_phonon_energy_meV": 92, "huang_rhys_factor": 12.4, "classical_barrier_to_nonradiative_capture_eV": 3.98, "emission_peak_if_radiative_eV": 4.26, "emission_width_at_300_K_eV": 0.79}, "further_charges_may_be_stable": true}}, "DD-RSH-CAM": {"method": {"name": "DD-RSH-CAM supercell at one k-point, with the atoms relaxed from where r²SCAN left them after a search in PBEsol, and corrected for its size", "program": "Our DFT code, after the semilocal runs in VASP 6.6.1, with our own scripts for the search, the relaxations and the size correction", "known_error": "As it's run here, against 42 measured levels of 3d metals on a site (19 in Si or Ge), this method was 0.23 eV off on average, or 19% of the gap (89% at worst), where guessing mid-gap is 24% off. Any that it didn't find in the gap (7) count as at its edge. That missed our pass mark, since it often mistook the change from one guest to another. It gave no value for 3 more. As it's run here, 27 levels of 3d metals were 0.44 eV from measured ones on average, or 51% of their mean depth. We count that as a miss. Any that it didn't find in the gap (7) count as at its edge. It gave no value for 3 more, which may be the harder ones. The tests of the method as it's run here weren't blind: the calculation, and our rules for which values count, were refined after results on those cases had been seen, though nothing was fitted to them. Localised holes have come out over 1 eV too deep, which for Li in MgO is over 150% of the measured depth."}, "values": {"host_band_gap_eV": 8.0, "stable_charges": null, "transition_levels": [{"charges": "0/-1", "above_valence_band_eV": 6.06, "below_conduction_band_eV": 1.93}, {"charges": "-1/-2", "above_valence_band_eV": 7.72, "below_conduction_band_eV": 0.28}], "capture_of_a_carrier": {"charge_before": -1, "captures": "hole", "zero_phonon_line_eV": 6.06, "relaxation_energy_eV": 1.32, "mean_phonon_energy_meV": 95, "huang_rhys_factor": 14.0, "classical_barrier_to_nonradiative_capture_eV": 4.25, "emission_peak_if_radiative_eV": 4.74, "emission_width_at_300_K_eV": 0.86}}}}, "formation_energy_from_the_elements_in_mid_gap": {"about": "The guest comes from its element at 0 K, and any atom that it replaces returns to its own, so no compound limits their chemical potentials. The Fermi level is in the middle of HSE06's gap, and each method has its own lowest charge there. The elements have r²SCAN's structures and magnetic orders in each method, but for weak moments and moves worth under 0.05 eV, and any change that r²SCAN found in a larger supercell is added in each. Unless it's noted otherwise, the r²SCAN and rev-vdW-DF2 values are VASP's, shifted by our DFT code's difference from it on single points in r²SCAN. The HSE06 value comes from the same code and supercells as its levels, with no dispersion forces. The rev-vdW-DF2 value comes from single points in VASP on r²SCAN's structures and spins, at each charge within 0.5 eV of the lowest in r²SCAN. HSE06's and rev-vdW-DF2's formation energies haven't been checked against measurements. HSE06's value rests on elemental Ti, and a hybrid is poorly suited to a metal with partly filled d bands.", "r²SCAN": {"program": "VASP, shifted towards our DFT code", "charge": 0, "energy_eV": 0.14}, "HSE06": {"program": "our DFT code", "charge": 0, "energy_eV": -0.02, "by_charge_with_fermi_level_at_valence_band_top_eV": {"+2": -0.32, "0": -0.02, "−1": 5.38}}, "rev-vdW-DF2": {"program": "VASP, shifted towards our DFT code", "charge": 0, "energy_eV": 0.12}, "agreement": {"on_the_sign": "too near zero to tell", "spread_eV": 0.16}}, "explaining_quantities": {"about": "These are for the first supercell, and the charges that came out stable, except those whose energy is only an estimate. Each functional relaxes from the last one's structure, and stops once it's predicted to gain under 8 meV more (16 in r²SCAN, after its first step), so distances may be a few hundredths of an Å off its own minimum, or still the last one's. One k-point can split bonds that should be equal, by as much as 6% for a soft centre in a narrow gap, and so a splitting of that size doesn't show a real distortion. A guest's move off its site may be false too. Orbitals are Kohn–Sham ones at the supercell's one k-point, which misses the band edges, and count from that functional's own valence-band top with no correction for the cell's charge, so they aren't transition levels. The nearest atoms needn't all be bonded.", "host_band_edges_on_r²SCAN's_structure_with_the_mean_potentials_aligned": {"r²SCAN": {"valence_band_top_eV": 0.0, "conduction_band_bottom_eV": 5.23}, "HSE06": {"valence_band_top_eV": -0.82, "conduction_band_bottom_eV": 5.63}}, "host_static_permittivity_in_r²SCAN_principal_values": [11.9, 12.6, 12.6], "r²SCAN": {"moments_and_shares": "within VASP's atomic spheres", "nearest_atoms_of_the_replaced_atom_Å": {"O": [1.62, 1.62, 1.62, 1.62]}, "by_charge": {"+2": {"is_settled": false, "nearest_atoms_Å": {"O": [1.78, 1.79, 1.89, 1.96, 2.19]}, "guest_off_its_site_Å": 1.03, "largest_move_of_a_host_atom_Å": 1.36, "the_cell's_moment_μB": 0, "highest_filled_orbital": {"eV": 0.21, "percent_on_the_guest": 0}, "lowest_empty_orbital": {"eV": 3.89, "percent_on_the_guest": 78}}, "+1": {"is_settled": false, "nearest_atoms_Å": {"O": [1.77, 1.85]}, "guest_off_its_site_Å": 0.07, "largest_move_of_a_host_atom_Å": 0.18, "percent_of_the_trapped_carrier_on_the_guest": 2}, "0": {"is_settled": false, "nearest_atoms_Å": {"O": [1.79, 1.79, 1.79, 1.79]}, "guest_off_its_site_Å": 0.0, "largest_move_of_a_host_atom_Å": 0.17, "the_cell's_moment_μB": 0, "highest_filled_orbital": {"eV": -0.02, "percent_on_the_guest": 0}, "lowest_empty_orbital": {"eV": 4.62, "percent_on_the_guest": 69}}, "-1": {"is_settled": false, "nearest_atoms_Å": {"O": [1.84, 1.84, 1.84, 1.84]}, "guest_off_its_site_Å": 0.0, "largest_move_of_a_host_atom_Å": 0.23, "the_cell's_moment_μB": 1, "moment_on_the_guest_μB": 0.7, "highest_filled_orbital": {"eV": 4.64, "percent_on_the_guest": 71}, "lowest_empty_orbital": {"eV": 5.25, "percent_on_the_guest": 26}}}}, "HSE06": {"moments_and_shares": "Hirshfeld's and Voronoi's, in our DFT code", "nearest_atoms_of_the_replaced_atom_Å": {"O": [1.62, 1.62, 1.62, 1.62]}, "by_charge": {"+2": {"nearest_atoms_Å": {"O": [1.79, 1.86, 1.94, 2.19]}, "guest_off_its_site_Å": 1.03, "largest_move_of_a_host_atom_Å": 1.38, "the_cell's_moment_μB": 0, "highest_filled_orbital": {"eV": 0.19, "percent_on_the_guest": 1}, "lowest_empty_orbital": {"eV": 5.36, "percent_on_the_guest": 59}}, "0": {"nearest_atoms_Å": {"O": [1.77, 1.77, 1.77, 1.77]}, "guest_off_its_site_Å": 0.0, "largest_move_of_a_host_atom_Å": 0.15, "the_cell's_moment_μB": 0, "highest_filled_orbital": {"eV": -0.02, "percent_on_the_guest": 0}, "lowest_empty_orbital": {"eV": 6.08, "percent_on_the_guest": 46}}, "-1": {"nearest_atoms_Å": {"O": [1.85, 1.85, 1.85, 1.85]}, "guest_off_its_site_Å": 0.0, "largest_move_of_a_host_atom_Å": 0.25, "the_cell's_moment_μB": 1, "moment_on_the_guest_μB": 0.81, "highest_filled_orbital": {"eV": 4.43, "percent_on_the_guest": 70}, "lowest_empty_orbital": {"eV": 6.49, "percent_on_the_guest": 1}}}}, "DD-RSH-CAM": {"moments_and_shares": "Hirshfeld's and Voronoi's, in our DFT code", "nearest_atoms_of_the_replaced_atom_Å": {"O": [1.62, 1.62, 1.62, 1.62]}, "by_charge": {"+2": {"is_settled": false, "nearest_atoms_Å": {"O": [1.75, 1.78, 1.85, 1.93, 2.16]}, "guest_off_its_site_Å": 1.04, "largest_move_of_a_host_atom_Å": 1.43, "the_cell's_moment_μB": 0, "highest_filled_orbital": {"eV": 0.21, "percent_on_the_guest": 1}, "lowest_empty_orbital": {"eV": 7.11, "percent_on_the_guest": 33}}, "0": {"is_settled": false, "nearest_atoms_Å": {"O": [1.77, 1.77, 1.77, 1.77]}, "guest_off_its_site_Å": 0.0, "largest_move_of_a_host_atom_Å": 0.16, "the_cell's_moment_μB": 0, "highest_filled_orbital": {"eV": -0.03, "percent_on_the_guest": 0}, "lowest_empty_orbital": {"eV": 7.66, "percent_on_the_guest": 41}}, "-1": {"is_settled": false, "nearest_atoms_Å": {"O": [1.85, 1.85, 1.85, 1.85]}, "guest_off_its_site_Å": 0.0, "largest_move_of_a_host_atom_Å": 0.26, "the_cell's_moment_μB": 1, "moment_on_the_guest_μB": 0.85, "highest_filled_orbital": {"eV": 3.88, "percent_on_the_guest": 71}, "lowest_empty_orbital": {"eV": 8.0, "percent_on_the_guest": 1}}, "-2": {"is_settled": false, "nearest_atoms_Å": {"O": [1.92, 1.92, 1.92, 1.92]}, "guest_off_its_site_Å": 0.0, "largest_move_of_a_host_atom_Å": 0.34, "the_cell's_moment_μB": 2, "moment_on_the_guest_μB": 1.54, "highest_filled_orbital": {"eV": 5.85, "percent_on_the_guest": 70}, "lowest_empty_orbital": {"eV": 8.0, "percent_on_the_guest": 0}}}}}, "structure": {"host": {"relaxed_in": "r²SCAN", "relaxed_by": "our DFT code", "origin_choice": 2, "cell": {"a": 6.623, "c": 5.988}, "sites": [["Zr", "4a", 0, 0.75, 0.125], ["Si", "4b", 0, 0.25, 0.375], ["O", "16h", 0, 0.066, 0.1958]], "starting_structure": "a measured one from the Crystallography Open Database"}, "defect_in_r²SCAN": {"supercell_vectors_Å": [[6.623, -6.623, 5.988], [6.623, 6.623, 5.988], [-6.623, -6.623, 5.988]], "the_16_nearest_atoms_from_the_guest_by_charge_Å": {"+2, not settled": [["O", -0.88, 1.33, -0.79], ["O", 0.34, 0.26, 1.74], ["O", -1.63, -0.8, 0.55], ["O", -1.29, -1.24, -0.79], ["O", 0.98, -0.04, -1.96], ["O", 2.13, -1.1, 0.02], ["O", 2.23, 1.28, -0.05], ["Si", 2.38, 0.06, -1.11], ["Zr", -1.06, 0.12, -2.74], ["Zr", 2.44, 0.09, 2.01], ["O", 0.22, -3.13, 0.76], ["O", 0.26, 3.35, 0.81], ["Zr", -0.83, 0.09, 3.49], ["O", -1.0, -1.98, 2.94], ["Zr", -1.0, -3.38, -1.15], ["Zr", -0.97, 3.4, -1.15]], "+1, not settled": [["O", -1.32, -0.02, 1.17], ["O", 1.32, -0.03, 1.17], ["O", 0.0, 1.25, -1.26], ["O", -0.01, -1.37, -1.25], ["Zr", 0.0, -0.04, 3.03], ["Zr", 0.01, -0.03, -3.14], ["O", 0.0, 2.03, 2.52], ["O", -2.05, -0.09, -2.56], ["O", 0.0, -2.12, 2.52], ["O", 2.06, -0.09, -2.57], ["O", 1.22, 3.23, 0.37], ["O", -1.22, 3.24, 0.37], ["O", -3.3, 1.16, -0.46], ["O", 3.31, 1.16, -0.46], ["O", 1.21, -3.32, 0.36], ["Si", 0.0, 3.26, 1.44]], "0, not settled": [["O", 0.0, -1.31, -1.22], ["O", -1.31, 0.0, 1.22], ["O", 0.0, 1.31, -1.22], ["O", 1.31, 0.0, 1.22], ["Zr", 0.0, 0.0, -3.05], ["Zr", 0.0, 0.0, 3.05], ["O", 2.09, 0.0, -2.57], ["O", 0.0, 2.09, 2.57], ["O", 0.0, -2.09, 2.57], ["O", -2.09, 0.0, -2.57], ["O", 3.3, 1.22, -0.42], ["O", 1.22, -3.3, 0.42], ["O", -1.22, -3.3, 0.42], ["O", -3.3, 1.22, -0.42], ["O", 3.3, -1.22, -0.42], ["O", -3.3, -1.22, -0.42]], "-1, not settled": [["O", 0.0, -1.32, -1.28], ["O", -1.31, 0.0, 1.29], ["O", 0.0, 1.32, -1.28], ["O", 1.32, 0.0, 1.28], ["Zr", 0.0, 0.0, -3.03], ["Zr", 0.0, 0.0, 3.04], ["O", -2.1, 0.0, -2.58], ["O", 2.11, 0.0, -2.58], ["O", 0.0, -2.1, 2.58], ["O", 0.0, 2.11, 2.58], ["O", 1.22, -3.29, 0.42], ["O", -3.29, -1.22, -0.42], ["O", -1.22, -3.29, 0.42], ["O", -3.29, 1.22, -0.42], ["O", 3.29, 1.22, -0.42], ["O", 3.29, -1.22, -0.42]]}}}, "notes": {"on all the methods": ["Charges from +2 to −2 were calculated, in a supercell of 96 atoms whose images lie 11.1 Å apart. There, at one mean-value k-point, away from Γ, VASP relaxed 43 defect structures with PBEsol, and then, with r²SCAN, the best at each charge that the defect held. A relaxation stops, often at its first step in the second functional, once it is predicted to gain under 4 meV more in the first or 8 meV in the second (16 after its first step), and that gain is counted. One that runs out of steps may have up to 50 meV left. The size correction (after Kumagai and Oba) uses a static permittivity of 11.9 to 12.6 by axis. Of the structures in PBEsol, 24 began from random distortions, at charges of +2, 0, −1 and −2, and twelve of these came to no usable end. Where PBEsol left other forms near the best there, the lowest few were relaxed in r²SCAN too. Last, one in PBEsol began from the best structure of a nearby charge. That stage found no clearly lower state that is counted.", "An electron that might trap itself beside it wasn't sought.", "This Ti has no valence electron left to give once the defect's charge is 0, so at +2 the further holes are on the host's atoms.", "Only the nearest neighbours are listed, so longer bonds may be left out.", "Every value leaves out spin–orbit coupling, which in r²SCAN hardly changes the host's gap.", "The host was relaxed with its symmetry kept. On a coarser k-mesh that both codes took, VASP's gap with the supercell's PAW files differs from our DFT code's in HSE06 by +0.007 eV (+0.1%), and in DD-RSH-CAM by +0.024 eV (+0.3%).", "DD-RSH-CAM's share of exact exchange comes from the electronic permittivity in r²SCAN, and wasn't made self-consistent. Fitted to the screening in the random-phase approximation on r²SCAN's bands, its inverse range is 1.47 Å⁻¹.", "The search can still miss a lower structure. In 91 settled defects of a random sample, twelve further random starting structures at each charge that they held lowered the least energy at some Fermi level by over 0.1 eV in 11, in r²SCAN's first supercell. The median of those falls was 0.4 eV (17% of the gap), and the largest 1.9 eV. Counting unstable charges too, 27 of 424 states fell by over 0.1 eV. This record's values include no such further random structures.", "To scale any error here, 0.1 eV is 1.6% of this crystal's gap in HSE06. The tests and other runs of ours that the methods' notes cite mostly used earlier builds of the programs."], "on r²SCAN": ["At a charge of −2, HSE06's search found another spin lower, by up to 0.73 eV. That may not have been run or counted in r²SCAN, so its energy there may be too high, and a level wrong or missing.", "Aligned by the mean electrostatic potential, HSE06's valence-band top lies 0.82 eV below r²SCAN's, and its conduction-band bottom 0.40 eV above r²SCAN's, whose gap is 5.23 eV with the supercell's settings. Unless it is said below, a deep level stays put while those edges move, so its depth changes by that edge's shift.", "With r²SCAN, VASP also ran the states that are stable or nearly so in a larger supercell, of 252 atoms whose images lie 14.5 Å apart, but at a charge of +1, a carrier that was held in the first cell didn't stay localised there by our test, which can be too strict. So they all keep the first cell's energies, of which that state's is less sure than usual. In the larger cell the trapped hole kept 18% of its orbital on its leading atom, against 42% in the first. So it isn't settled that the hole traps itself, and its trapped structure may come from the first cell's small size.", "At a charge of 0, it has 4 O at 1.79 Å, where Si had 4 O at 1.62 Å. At a charge of −1, with one unpaired electron and 72% of the atoms' spin on one Ti, it has 4 O at 1.84 Å, where Si had 4 O at 1.62 Å. At a charge of +2, it has 4 O at 1.78 to 1.96 Å, where Si had 4 O at 1.62 Å, and lies 1.0 Å off the site, and one O atom has moved 1.4 Å off its site, and two O have formed a bond of 1.45 Å. At a charge of +1 the defect has the localised hole. 42% of its orbital is on one O, with 16% in all on two more O nearby. The first O's bond to Ti, of 1.79 Å, lengthens by 0.07 Å, and its 2 bonds to Zr, of 2.07 to 2.25 Å, lengthen by 0.07 Å.", "At a charge of −1 the defect can capture a hole from the valence-band top, which frees 5.57 eV. The atoms then move, by 1.1 amu^½ Å in mass-weighted distance, and give 0.83 eV to phonons, so the emission peaks at 4.73 eV. Of that relaxation, 0.32 eV is the correction for the cell's size, mostly for the ions' polarisation beyond it. The motion and its forces are only those within the cell. By the forces that set off that motion, the phonons' mean energy is 97 meV, and so the Huang–Rhys factor is 8.6. That makes the band 0.67 eV wide at half its height in the cold, and 0.69 eV at 300 K. The two states' parabolas cross 6.7 eV up, which is the classical barrier to capture without light. Any error in HSE06's gap passes into these energies. Stiff modes rule the phonons' mean energy, so the Huang–Rhys factor is a lower bound. This isn't the light of a transition within Ti's own d or f shells, which wasn't calculated. The hole is taken from its band's edge, though by this method it first traps itself in this crystal, by 0.32 eV, which would lower the zero-phonon line by as much. In our tests of an earlier version of this method in GaN, emission peaks were 0.15 to 0.9 eV too low, or 4 to 26% of its gap.", "Where Ti has a partly filled d or f shell, its levels are less sure, since r²SCAN misplaces such a shell.", "At a charge of +1 the hole was trapped only in the first supercell, so it may be shallow, and that charge's energy and levels aren't settled.", "These numbers aren't settled, and are only for information. The charges that came out stable are +2, +1, 0 and −1. With the Fermi level at the valence-band top, the formation energy came out at 0.72 eV at a charge of +1. A localised carrier's energy is from an orbital of the distorted cell without it, and moves with its band edge from r²SCAN to HSE06. Counted from the valence-band top, the runs put the level (+2/+1) at 0.09 eV and the level (+1/0) at 0.12 eV.", "O₂ is taken as no richer than at 1000 K and 1 bar, and all else is at 0 K. With the Fermi level less than 0.04 eV below the conduction-band bottom its energy is below zero, so it would form until it had pushed the Fermi level back.", "HSE06 often makes so wide a gap too narrow, by a few tenths of an eV or, in the widest, by over 2 eV, so levels may lie further from one edge or both than is given, and one just inside the true gap may be missed. The edges' error also passes into the formation energies of charged states, and of those with a shallow or localised carrier.", "At a charge of +2, some of the holes are in a bond between the host's own O atoms. In r²SCAN the lowest such bond that we found in the perfect crystal, calculated likewise, has its own level (+2/0) 0.14 eV below the valence-band top.", "The chemical potentials rest on energies at 0 K in r²SCAN, by our DFT code, of the elements, the host and any competing phases, each relaxed within its symmetry and searched for lower magnetic states in small cells. Those phases were picked from lists of known and predicted crystals by earlier calculations and learned potentials' estimates, so one may have been missed. Unmeasured cells that seem to be only the host with a little of the guest weren't counted.", "The formation energy depends only on the difference between the two chemical potentials, and other pairs may give the same."], "on HSE06": ["Our DFT code then relaxed the perfect cell and five of the defect's structures in HSE06, on the same lattice. The perfect cell's atoms moved by up to 0.01 Å, which gained 0.01 eV, and the defect's structures were given the same moves beforehand. The valence-band top and the gap of 6.46 eV are HSE06's by our DFT code for the crystal's own cell, whose atoms were relaxed likewise, but on a k-mesh and with its symmetry kept. That widened the gap by 0.01 eV.", "At each structure's end our DFT code searched for a lower electronic state, with the net spin free. The atoms were held in that search, so it can miss a state that is lower only once they have moved. At a charge of −2 the state that counts is that search's, with two unpaired electrons, and lies 0.73 eV below the state with no net spin from which the search began, which is part of its gain on relaxing.", "With r²SCAN, VASP also ran the states that are stable or nearly so in a larger supercell, of 252 atoms whose images lie 14.5 Å apart, but at a charge of +1, a carrier that was held in the first cell didn't stay localised there by our test, which can be too strict. So they all keep the first cell's energies, of which that state's is less sure than usual.", "As the Fermi level rises through the gap, the defect's charge goes from +2 to 0, then −1. (+2/0) lies 0.15 eV above the valence-band top and 6.31 eV below the conduction-band bottom. It takes more than one electron at once (negative U), and there the charge +1 lies 0.29 eV higher. (0/−1) lies 5.40 eV above the valence-band top and 1.05 eV below the conduction-band bottom.", "Counting from the valence-band top, the study from r²SCAN's energies, in HSE06's gap of 6.45 eV on r²SCAN's structure, has (+2/+1) at 0.09 eV; (+1/0) at 0.12 eV; (0/−1) at 5.57 eV. That study's energy at a charge of +1 isn't plain r²SCAN's, whose self-interaction tends to spread a carrier. The trapped hole's energy is taken from its orbital, as calculated in the same structure without that carrier. Not all of that study's levels are settled.", "At a charge of 0, it has 4 O at 1.77 Å, where Si had 4 O at 1.62 Å. At a charge of −1, with one unpaired electron and 81% of the atoms' spin on one Ti, it has 4 O at 1.85 Å, where Si had 4 O at 1.62 Å.", "The defect's own relaxation in HSE06 gained 0.06 eV at +2, 0.05 eV at +1, 0.03 eV at 0, 0.03 eV at −1 and 0.80 eV at −2.", "At a charge of −1 the defect can capture a hole from the valence-band top, which frees 5.40 eV. The atoms then move, by 1.6 amu^½ Å in mass-weighted distance, and give 1.14 eV to phonons, so the emission peaks at 4.26 eV. Of that relaxation, 0.34 eV is the correction for the cell's size, mostly for the ions' polarisation beyond it. The motion and its forces are only those within the cell. By the forces that set off that motion, the phonons' mean energy is 92 meV, and so the Huang–Rhys factor is 12. That makes the band 0.76 eV wide at half its height in the cold, and 0.79 eV at 300 K. The two states' parabolas cross 4.0 eV up, which is the classical barrier to capture without light. Any error in HSE06's gap passes into these energies. Stiff modes rule the phonons' mean energy, so the Huang–Rhys factor is a lower bound. This isn't the light of a transition within Ti's own d or f shells, which wasn't calculated. This hybrid's light, as it's calculated here, wasn't checked against measurement.", "Where Ti has a partly filled d or f shell, its levels are less sure, since its starting structures and spins come from semilocal functionals, and a hybrid too can misplace such a shell. That near the valence-band top, and at so high a charge, (+2/0) may not lie in the gap at all, given the error of the correction for the cell's size.", "In the study in r²SCAN, the last hole at a charge of +2 is bound hardly more deeply, if at all, than one that traps itself in the perfect crystal, which gains 0.32 eV with its self-interaction avoided. So it may belong or pass to the host, and that charge may not be stable. HSE06 often makes so wide a gap too narrow, by a few tenths of an eV or, in the widest, by over 2 eV, so levels may lie further from one edge or both than is given, and one just inside the true gap may be missed.", "The search didn't go past a charge of +2, at which two O are bonded to each other. Such a state can often take a further hole, so a higher charge may be stable.", "At a charge of +2, some of the holes are in a bond between the host's own O atoms. In HSE06 the lowest such bond that we found in the perfect crystal, calculated likewise, has its own level (+2/0) 0.01 eV below the valence-band top. To move two of the defect's holes into one far away would cost 0.24 eV at +2 (by that bond's energy in the first supercell)."], "on DD-RSH-CAM": ["Our DFT code then relaxed the perfect cell and five of the defect's structures in DD-RSH-CAM, on the same lattice. The perfect cell's atoms moved by up to 0.01 Å, which gained 0.12 eV, and the defect's structures were given the same moves beforehand. The valence-band top and the gap of 8.00 eV are DD-RSH-CAM's by our DFT code for the crystal's own cell, whose atoms were relaxed likewise, but on a k-mesh and with its symmetry kept. That narrowed the gap by 0.01 eV. DD-RSH-CAM's share of exact exchange falls from 100% at short range to 26% at long range, which is the inverse of the crystal's electronic permittivity, and is half way between at 0.3 Å. Where a band edge is made of d levels whose shell isn't full, DD-RSH-CAM's gap can be far too wide: by 1 to 3 eV in the monoxides from MnO to NiO (Liu et al., 2020, J. Phys.: Condens. Matter 32, 015502). In our tests it is 0.7 eV too wide in TiO₂, whose shell is empty, and in LiCoO₂, whose cobalt has no moment, it is 6.5 eV where HSE06 gives 4.2.", "At a charge of +2, some of the holes are in a bond between the host's own O atoms. In DD-RSH-CAM the lowest such bond that we found in the perfect crystal, calculated likewise, has its own level (+2/0) 1.01 eV above the valence-band top. The defect's state in DD-RSH-CAM lies only 0.10 eV lower than it would with such holes in such bonds far away (by that bond's energy in the first supercell), so they are taken as the host's, and that method counts no charge from +2 up. Whether a charge more positive than 0 is stable isn't known.", "At each structure's end our DFT code searched for a lower electronic state, with the net spin free. The atoms were held in that search, so it can miss a state that is lower only once they have moved. At a charge of −2 the state that counts is that search's, with two unpaired electrons, and lies 1.04 eV below the state with no net spin from which the search began, which is part of its gain on relaxing.", "With r²SCAN, VASP also ran the states that are stable or nearly so in a larger supercell, of 252 atoms whose images lie 14.5 Å apart, but at a charge of +1, a carrier that was held in the first cell didn't stay localised there by our test, which can be too strict. So they all keep the first cell's energies, of which that state's is less sure than usual.", "As the Fermi level rises through the gap, the defect's charge seems to go from +2 to 0, then −1, then −2. (+2/0) isn't settled, and came out 1.10 eV above the valence-band top and 6.90 eV below the conduction-band bottom. It takes more than one electron at once (negative U), and there the charge +1 lies 0.13 eV higher. (0/−1) lies 6.06 eV above the valence-band top and 1.93 eV below the conduction-band bottom. (−1/−2) lies 7.72 eV above the valence-band top and 0.28 eV below the conduction-band bottom.", "Counting from the valence-band top, the study from r²SCAN's energies, in HSE06's gap of 6.4 eV, has (+2/+1) at 0.09 eV; (+1/0) at 0.12 eV; (0/−1) at 5.57 eV. That puts (+2/+1) 6.35 eV, (+1/0) 6.33 eV and (0/−1) 0.88 eV below HSE06's conduction-band bottom. That study's energy at a charge of +1 isn't plain r²SCAN's, whose self-interaction tends to spread a carrier. The trapped hole's energy is taken from its orbital, as calculated in the same structure without that carrier. Not all of that study's levels are settled.", "At a charge of 0, it has 4 O at 1.77 Å, where Si had 4 O at 1.62 Å. At a charge of −1, with one unpaired electron and 86% of the atoms' spin on one Ti, it has 4 O at 1.85 Å, where Si had 4 O at 1.62 Å. At a charge of +2, it has 4 O at 1.75 to 1.93 Å, where Si had 4 O at 1.62 Å, and lies 1.0 Å off the site, and one O atom has moved 1.4 Å off its site, and two O have formed a bond of 1.41 Å. At a charge of −2, with two unpaired electrons and 77% of the atoms' spin on one Ti, it has 4 O at 1.92 Å, where Si had 4 O at 1.62 Å.", "The defect's own relaxation in DD-RSH-CAM gained 0.16 eV at +2, 0.18 eV at +1, 0.03 eV at 0, 0.07 eV at −1 and 1.34 eV at −2.", "At a charge of −1 the defect can capture a hole from the valence-band top, which frees 6.06 eV. The atoms then move, by 1.6 amu^½ Å in mass-weighted distance, and give 1.32 eV to phonons, so the emission peaks at 4.74 eV. Of that relaxation, 0.35 eV is the correction for the cell's size, mostly for the ions' polarisation beyond it. The motion and its forces are only those within the cell. By the forces that set off that motion, the phonons' mean energy is 95 meV, and so the Huang–Rhys factor is 14. That makes the band 0.83 eV wide at half its height in the cold, and 0.86 eV at 300 K. The two states' parabolas cross 4.2 eV up, which is the classical barrier to capture without light. Any error in DD-RSH-CAM's gap passes into these energies. Stiff modes rule the phonons' mean energy, so the Huang–Rhys factor is a lower bound. This isn't the light of a transition within Ti's own d or f shells, which wasn't calculated. This hybrid's light, as it's calculated here, wasn't checked against measurement.", "Where Ti has a partly filled d or f shell, its levels are less sure, since its starting structures and spins come from semilocal functionals, and a hybrid too can misplace such a shell. That near the conduction-band bottom, and at so high a charge, (−1/−2) may not lie in the gap at all, given the error of the correction for the cell's size.", "In the study in r²SCAN, the last electron at a charge of −2 is bound hardly more deeply, if at all, than one that traps itself in the perfect crystal, which gains 0.57 eV with its self-interaction avoided. So it may belong or pass to the host, and that charge may not be stable."]}, "run_times": ["HSE06 single point, with a search for lower states, in our DFT code, 2 runs (96 atoms): 364 to 385 s each on 8 vCPUs (AMD EPYC, Intel Xeon).", "HSE06 relaxation, with a search for lower states, in our DFT code, 6 runs (96 atoms): 219 to 8,315 s each on 8 vCPUs (AMD EPYC, Intel Xeon).", "HSE06 band edges of the host in our DFT code (12 atoms): 14 s on 16 vCPUs (AMD EPYC).", "HSE06 relaxation of the host's own cell in our DFT code (12 atoms): 37 s on 8 vCPUs (Intel Xeon).", "HSE06 band edges of the host in our DFT code (12 atoms): 145 s on 8 vCPUs (Intel Xeon).", "DD-RSH-CAM single point, with a search for lower states, in our DFT code, 2 runs (96 atoms): 528 to 680 s each on 8 vCPUs (AMD EPYC, Intel Xeon).", "DD-RSH-CAM relaxation, with a search for lower states, in our DFT code, 6 runs (96 atoms): 500 to 9,744 s each on 8 vCPUs (AMD EPYC, Intel Xeon).", "DD-RSH-CAM band edges of the host in our DFT code (12 atoms): 18 s on 16 vCPUs (AMD EPYC).", "DD-RSH-CAM relaxation of the host's own cell in our DFT code (12 atoms): 68 s on 8 vCPUs (AMD EPYC).", "DD-RSH-CAM band edges of the host in our DFT code (12 atoms): 216 s on 8 vCPUs (Intel Xeon).", "HSE06 single point of a reference in our DFT code, 2 runs (2 atoms): 11 to 37 s each on 8 vCPUs (AMD EPYC).", "r²SCAN single point, with a search for lower states, in our DFT code, 5 runs (96 atoms): 43 to 322 s each on 8 vCPUs (AMD EPYC, Intel Xeon).", "r²SCAN single point of a reference in our DFT code, 2 runs (2 atoms): 3 to 6 s each on 8 vCPUs (AMD EPYC).", "G₀W₀ of the host in our DFT code (12 atoms): 8 s on 16 vCPUs (AMD EPYC).", "G₀W₀ of a doped supercell in our DFT code (96 atoms): 76 s on 16 vCPUs (AMD EPYC)."]}